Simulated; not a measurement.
{"formula": "Ca2LaRuO6", "space_group": "Pc", "property": "magnetic ground state among collinear orders", "method": {"name": "r²SCAN", "program": "dft", "known_error": "On insulators without a U in our tests, it told rightly whether a magnet has a net moment or is an antiferromagnet in 124 of 135, missed measured ordered moments by 0.4 μB on average, and gave an order to 9 of 22 that really have none. Its competing phases and elements may have used one too. Put on one zero, their energies agreed within 0.13 meV per atom in nine of ten, but about one magnetic run in fifty ended in another state."}, "notes": ["The moments are spins alone, and a site's is that within a sphere whose radius is about 0.4 of its atom's shortest bond. That holds only a third to three quarters of a 4d or 5d ion's spin.", "A label such as O1 counts that element's sites, in the structure's order."], "caution": "Some of these results are doubtful; see the notes after them.", "structure": {"cell": {"a": 5.603, "b": 5.854, "c": 9.805, "beta": 124.66}, "sites": [["Ca", "2a", 0, 0.1905, 0], ["Ca", "2a", 0.2649, 0.2467, 0.7475], ["La", "2a", 0.5256, 0.305, 0.4938], ["Ru", "2a", 0.7631, 0.2497, 0.2453], ["O", "2a", 0.0978, 0.2018, 0.4751], ["O", "2a", 0.423, 0.2932, 0.0181], ["O", "2a", 0.5323, 0.0679, 0.2967], ["O", "2a", 0.6549, 0.4703, 0.8099], ["O", "2a", 0.8767, 0.0264, 0.6816], ["O", "2a", 0.9968, 0.4298, 0.1947]], "relaxed_in": "r²SCAN", "starting_structure": "a calculated one from the Materials Project"}, "values": {"magnetic_order": "antiferromagnetic", "kind_of_order_is_decided_in_this_method": true, "net_moment_μB_per_formula_unit": 0.0, "site_moments_μB": {"Ru": [1.6, -1.6], "O1": [0.1, -0.1], "O2": [0.11, -0.11], "O3": [0.12, -0.12], "O4": [0.11, -0.11], "O5": [0.09, -0.09], "O6": [0.13, -0.13]}, "list_of_orders": [{"order": "the ground state's order (spins opposed in all of the Ru–Ru pairs at 5.60 Å, half at 5.72 Å and all at 5.85 Å)", "energy_meV_per_magnetic_atom": -14.7}, {"order": "spins opposed in none of the Ru–Ru pairs at 5.60 Å, all at 5.72 Å and none at 5.85 Å", "energy_meV_per_magnetic_atom": -14.2}, {"order": "spins opposed in none of the Ru–Ru pairs at 5.60 Å, half at 5.72 Å and all at 5.85 Å", "energy_meV_per_magnetic_atom": -13.3}, {"order": "spins opposed in all of the Ru–Ru pairs at 5.60 Å, half at 5.72 Å and none at 5.85 Å", "energy_meV_per_magnetic_atom": -13.0}, {"order": "parallel spins", "energy_meV_per_magnetic_atom": 0}]}, "ground_state": {"method": "r²SCAN", "program": "dft", "energy_above_hull_meV_per_atom": 0}, "notes_on_the_results": {"notes": ["By their coarse meshes of k-points, the list's energies can be several meV off.", "Spins are opposed in all of the Ru–Ru pairs at 5.60 Å and in half at 5.72 Å. The spins form (110) layers 1.8 Å apart, two up and two down.", "This is the lowest state found from 13 collinear starts. The list's distances and energies, per Ru, are from rougher runs with fewer k-points, on the structure relaxed from parallel spins. With the full k-points, and relaxed only where that promised a gain, this state lies 14.6 meV per Ru below parallel spins. Relaxing this order promised next to no gain, so its structure is the one to which the parallel start relaxed. The list leaves out further states, from −7.6 up.", "Without a U, the gap in r²SCAN of a compound with moments on an open d shell can be several times too narrow.", "The ground state leaves out spin–orbit coupling, which is strong on Ru, and can change or remove the moments, and with them the order and any gap."]}}